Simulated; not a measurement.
{"formula": "La2CoZn16", "space_group": "R3m", "property": "orbital make-up of the electronic states", "method": {"name": "r²SCAN, with Löwdin's projections of the states", "program": "our DFT code", "known_error": "In our tests on 61 crystals, our DFT code and VASP agreed within 0.05 eV on a centre and 1 point on a share nine times in ten, but another choice of orbitals often changes a share by 10 to 60% of itself, and typically moves a centre by 0.1 eV, or by 0.3 for an early metal's d and 0.7 for a metal's p."}, "notes": ["Our DFT code projects the states on free atoms' orbitals, made orthogonal by Löwdin's method, and our own script averages over energy, so counts and shares are approximate.", "A shell's centre is the mean energy of the middle 80% of its filled states, over all its element's atoms, and its marks are the means around their 10% and 90% points. Its count includes its share of the bonds, so a formally empty shell has one too.", "In our tests against measurement (in arXiv:1505.05245 and arXiv:2007.11150), r²SCAN put the d states of Zn and Cd 1.6 to 3.2 eV too high.", "Energies are from the Fermi level, and states are counted down to −12 eV, or −17 for La 5d and Zn 3d. A shell may have gaps between its marks, so its centre is a mean and needn't be a level. Weight in a distant band can pull a mark far out, and the centre too.", "Densities of states are of both spins, and are converged to about 5%, except beside narrow peaks and in dips. Those at the Fermi level are averaged over about 0.1 eV, so beside a steep edge they take in its tail.", "The d shell of La is wide enough to take in part of the neighbours' states, so its weight in the filled states and at the Fermi level can be too high.", "The f shell of La is empty in the free atom, so its count is mixed in from other states, and its weight in the filled states and at the Fermi level depends much on the projection.", "The remaining notes are on the crystal's structure and ground state.", "r²SCAN puts the magnetic metals Cr, Fe and Co too low in energy beside many of their compounds, so one that has been made can seem unstable, most of all where that element is among its competing phases.", "r²SCAN can give a metal moments that are too large, or that the real one lacks, and can choose the wrong order."], "caution": "Some of these results are doubtful; see the notes after them.", "structure": {"cell": {"a": 8.991, "c": 13.153}, "sites": [["La", "3a", 0, 0, 0], ["La", "3a", 0, 0, 0.3279], ["Co", "3a", 0, 0, 0.5661], ["Zn", "3a", 0, 0, 0.7591], ["Zn", "9b", 0.1613, 0.8387, 0.495], ["Zn", "9b", 0.1658, 0.8342, 0.1503], ["Zn", "9b", 0.169, 0.831, 0.8417], ["Zn", "18c", -0.0001, 0.2843, 0.6615]], "relaxed_in": "r²SCAN", "starting_structure": "a guess, made by putting other elements into a known structure and scaling its cell"}, "values": {"filled_shells": {"La 5d": {"electrons_per_atom": 3.3, "centre_eV": -2.0, "lower_mark_eV": -6.5, "upper_mark_eV": -0.3}, "La 4f": {"electrons_per_atom": 0.2, "centre_eV": -1.53, "lower_mark_eV": -6.0, "upper_mark_eV": -0.2}, "Co 3d": {"electrons_per_atom": 7.9, "centre_eV": -1.98, "lower_mark_eV": -3.4, "upper_mark_eV": -0.4}, "Zn 3d": {"electrons_per_atom": 10.0, "centre_eV": -7.56, "lower_mark_eV": -8.2, "upper_mark_eV": -7.0}}, "states_at_the_fermi_level_per_eV_per_atom": 0.35, "mean_states_per_eV_per_atom_in_ranges_from_the_fermi_level": {"−1.5 to 0 eV": 0.47, "−0.3 to 0 eV": 0.45, "0 to 0.3 eV": 0.32, "0 to 1.5 eV": 0.28}, "shares_at_the_fermi_level_percent": {"La 5d": 24, "Co 3d": 21, "La 4f": 3, "Zn 3d": 2, "the rest": 51}, "states_at_the_fermi_level_per_eV_per_atom_of_its_element": {"La 5d": 0.79, "La 4f": 0.096, "Co 3d": 1.38, "Zn 3d": 0.007}}, "ground_state": {"method": "r²SCAN", "program": "our DFT code", "energy_above_hull_meV_per_atom": 32, "magnetic_order": "antiferromagnetic"}, "notes_on_the_results": {"notes": ["Within 1.5 eV of the Fermi level the density of states, per eV and atom and averaged over about 0.1 eV, is highest (0.55) at −1.00 eV. Within 1.5 eV of the Fermi level it is lowest (0.24) at +1.10 eV.", "The rest of the states lies in shells that aren't named, such as most elements' outer s, or in no orbital, as between the atoms. At the Fermi level it is so large that the named shells are a poor description. Most metals' empty p shells aren't projected on, so their neighbours' counts and shares take in part of that weight."]}, "run_times": {"this_property": ["Our DFT code, r²SCAN single point with density of states (38 atoms, 96 k-points, 560-point k-mesh for the density of states, spin-polarised): 53 min on 16 vCPUs (Intel Xeon)."]}}